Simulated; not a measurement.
{"formula": "Na2UO2(P2O7)", "space_group": "Pna2_1", "property": "spin–orbit splittings at the band edges", "method": {"name": "r²SCAN with spin–orbit coupling", "program": "dft", "known_error": "In our tests on 11 semiconductors with no atom heavier than tellurium, r²SCAN's split-off energies were typically 5% under the measured ones (in Carrier and Wei, arXiv:cond-mat/0403409), while its gaps are usually too narrow, and its spin splittings have had only one test against measurement (Sakano et al., arXiv:1205.3005)."}, "notes": ["The bands, and so the gap, were made self-consistent with spin–orbit coupling, with no atom moved.", "The remaining notes are on the crystal's structure and ground state.", "Where empty 5f levels set the gap, that in r²SCAN can be far narrower than a hybrid functional's, and we haven't tested it against measurement.", "With spin–orbit coupling a gap in r²SCAN is usually too narrow, so it needn't be nearer the real one than the gap without."], "caution": "The crystal's structure or ground state is in some doubt; see the notes after the results.", "structure": {"cell": {"a": 13.317, "b": 8.089, "c": 6.976}, "sites": [["Na", "4a", 0.0327, 0.017, 0], ["Na", "4a", 0.1643, 0.265, 0.2672], ["U", "4a", 0.2001, 0.7507, 0.2601], ["P", "4a", 0.0767, 0.3421, 0.7604], ["P", "4a", 0.0972, 0.7113, 0.7601], ["O", "4a", 0.0109, 0.8308, 0.7567], ["O", "4a", 0.0214, 0.7533, 0.2515], ["O", "4a", 0.0437, 0.5314, 0.7764], ["O", "4a", 0.14, 0.2915, 0.9337], ["O", "4a", 0.1447, 0.3164, 0.5882], ["O", "4a", 0.1762, 0.9697, 0.264], ["O", "4a", 0.1613, 0.7121, 0.5798], ["O", "4a", 0.1639, 0.7334, 0.9357], ["O", "4a", 0.2247, 0.5343, 0.2505]], "relaxed_in": "r²SCAN", "starting_structure": "a measured one from the Crystallography Open Database"}, "values": {"r²SCAN_gap_without_the_coupling_eV": 2.62, "r²SCAN_gap_with_the_coupling_eV": 2.36, "valence_top_at": "Γ", "conduction_bottom_at": "Γ", "valence_spin_splitting_meV": 4, "valence_spin_splitting_coefficient_α_eV_Å": "under 0.05", "conduction_spin_splitting_meV": 0, "conduction_spin_splitting_coefficient_α_eV_Å": "under 0.05"}, "ground_state": {"method": "r²SCAN", "program": "dft", "energy_above_hull_meV_per_atom": 0, "magnetic_order": "none"}, "notes_on_the_results": {"notes": ["Without the coupling, neither edge is a threefold level that lies clear of the other bands, so no split-off energy is given.", "Spins at the valence edge: the band's two branches lie 3.6 meV apart. The edge lies 0.065 Å⁻¹ from Γ, where time reversal makes them meet, and under 1 meV higher than the band there. Near Γ they have no splitting that is linear in k, or one with a coefficient under 0.05 eV Å. The fit gives about 0.028, which is too small to be resolved here.", "Spins at the conduction edge: the band's two branches lie within 1 meV of each other. Near Γ they have no splitting that is linear in k, or one with a coefficient under 0.05 eV Å. The fit gives about 0.006, which is too small to be resolved here.", "The remaining notes are on the crystal's structure and ground state.", "The ground state's band edges weren't searched for again with spin–orbit coupling, so its gap with that may be too wide."]}, "run_times": {"this_property": ["r²SCAN+SOC single point with band energies (56 atoms, 18 k-points, with a search for the band edges over many further k-points): 7.5 min on 16 vCPUs (AMD EPYC)."]}}